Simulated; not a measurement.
{"formula": "C7H4CdN4O3", "space_group": "P2_1/c", "property": "band gap", "method": {"name": "HSE06, without phonons or spin–orbit coupling, but for the values that name the coupling", "program": "dft", "known_error": "In our tests on crystals other than halides to which it gave 4 to 6 eV, HSE06 missed 14 measured band gaps by 0.4 eV on average, nearly always too narrow, and 28 edges of absorption by as much, either way."}, "notes": ["Coordinates of k are in the reciprocal axes of the conventional cell."], "caution": "The crystal's structure or ground state is in some doubt; see the notes after the results.", "structure": {"cell": {"a": 9.51, "b": 10.188, "c": 8.588, "beta": 108.72}, "sites": [["Cd", "4e", 0.219, 0.249, 0.3225], ["C", "4e", -0.0016, 0.0041, 0.7547], ["C", "4e", 0.0866, 0.6491, 0.9325], ["C", "4e", 0.1697, 0.5342, 0.977], ["C", "4e", 0.2243, 0.7435, 0.6535], ["C", "4e", 0.2799, 0.524, 0.1327], ["C", "4e", 0.4255, 0.1531, 0.1801], ["C", "4e", 0.4311, 0.6543, 0.3631], ["O", "4e", 0.303, 0.1467, 0.0655], ["O", "4e", 0.3499, 0.0746, 0.7], ["O", "4e", 0.4365, 0.1632, 0.329], ["N", "4e", 0.0219, 0.1277, 0.7128], ["N", "4e", 0.1146, 0.0571, 0.3553], ["N", "4e", 0.1135, 0.7368, 0.5174], ["N", "4e", 0.3031, 0.6458, 0.2154], ["H", "4e", 0.064, 0.5422, 0.3682], ["H", "4e", 0.2599, 0.6557, 0.7274], ["H", "4e", 0.4276, 0.7465, 0.4265], ["H", "4e", 0.4291, 0.5744, 0.4466]], "relaxed_in": "r²SCAN+rVV10", "starting_structure": "a measured one from the Crystallography Open Database"}, "values": {"band_gap_eV": 4.51, "gap_type": "indirect, but nearly direct", "valence_top_at": "Γ", "conduction_bottom_at": "zone-boundary point k = (0.5, 0, 0)", "least_direct_gap_eV": 4.52, "least_direct_gap_at": "zone-boundary point k = (0.5, 0, 0)", "band_gap_with_spin_orbit_eV": 4.51}, "ground_state": {"method": "r²SCAN+rVV10", "program": "dft", "energy_above_hull_meV_per_atom": 161, "band_gap_eV": 3.72, "magnetic_order": "none"}, "notes_on_the_results": {"notes": ["Spin–orbit coupling doesn't change the gap in r²SCAN on this structure, and so is taken not to change HSE06's.", "The remaining notes are on the crystal's structure and ground state.", "The crystal's relaxation moved far from the starting structure.", "Its volume ends 7% smaller than in the measured structure from which it began."]}, "run_times": {"this_property": ["HSE06 single point with band energies (76 atoms, 8 k-points, bands at 4 k-points): 31 s on 32 vCPUs (AMD EPYC).", "r²SCAN single point, 2 runs (76 atoms): 8 s (16 k-points) and 19 s (48 k-points) on 16 vCPUs (AMD EPYC).", "r²SCAN single point with band energies, 2 runs (76 atoms, 16 k-points): 28 s (bands at 36 k-points) and 38 s (bands at 64 k-points) on 16 vCPUs (AMD EPYC).", "r²SCAN+SOC single point with band energies (76 atoms, 16 k-points, with a search for the band edges over many further k-points): 60 s on 16 vCPUs (AMD EPYC).", "Together these used 57 vCPU-minutes.", "Of these, the runs added for a study of the band edges with spin–orbit coupling (methods run: r²SCAN, r²SCAN+SOC) used 41 vCPU-minutes.", "A calculation may also rest on runs that weren't added for it."]}}